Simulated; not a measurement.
{"formula": "SnO", "space_group": "P4/nmm", "property": "relaxed structure and ground state", "method": {"name": "PBE", "program": "dft", "in_general": "The crystal is relaxed with density functional theory in a plane-wave PAW code, using PBE, a GGA functional, with spin. DFT starts from a learned potential's guess (PET-MAD or PET-OMat) where that lies near the starting structure, and from the starting structure too where the guess goes far. A few collinear magnetic orders are tried wherever a moment survives, and the relaxation keeps the starting symmetry unless such an order lowers it. All this is at 0 K, for perfectly ordered crystals, without zero-point energy, spin–orbit coupling, a Hubbard U or long-range dispersion forces."}, "structure": {"origin_choice": 2, "cell": {"a": 3.867, "c": 5.074}, "sites": [["Sn", "2c", 0.25, 0.25, 0.2284], ["O", "2a", 0.75, 0.25, 0]], "relaxed_in": "PBE", "starting_structure": "a measured one from the Crystallography Open Database", "before_relaxation": {"space_group": "P4/nmm", "origin_choice": 2, "cell": {"a": 3.799, "c": 4.841}, "sites": [["Sn", "2c", 0.25, 0.25, 0.2369], ["O", "2a", 0.75, 0.25, 0]]}}, "values": {"volume_Å3_per_atom": 18.97, "density_g_per_cm3": 5.9, "formation_energy_eV_per_atom": -1.261, "band_gap_eV": 0.5, "least_direct_gap_eV": 1.94, "magnetic_order": "none"}, "measured": ["Measured at an unlisted temperature: a = 3.799 Å and c = 4.841 Å (Izumi, Journal of Solid State Chemistry, 1981; COD 1100021). The relaxed volume is 8.6% larger. In the measured cell, the relaxed fractional coordinates put every atom within 0.05 Å of its measured place."], "notes_on_the_results": {"notes": ["Relaxed SnO: space group P4/nmm, 4 atoms in the primitive cell, 18.97 Å³ per atom, 5.90 g/cm³", "Neighbours: Sn has 4 O at 2.25 Å [SnO₄, all to one side, with angles of 75 and 118°]. O has 4 Sn at 2.25 Å. The shortest Sn–Sn distance is 3.59 Å.", "The strongest bonds, judged by their lengths, form layers, and the shortest contact between those is Sn–Sn at 3.88 Å.", "Formation energy: −1.261 eV per atom, from grey Sn (space group Fd-3m) and O₂ molecules.", "Magnetism: no moments survive from a start with parallel spins.", "Band gap (PBE): 0.50 eV, indirect, from a point near k = (0.05, 0.05, 0) to M. The least direct gap is 1.94 eV, at Γ. Here k is in the reciprocal axes of the conventional cell."]}, "run_times": {"this_calculation": ["PBE single point (4 atoms, 108 k-points, spin-polarised): 3 s on 4 vCPUs (AMD EPYC).", "PBE relaxation, 2 runs (4 atoms): 4 s (490 k-points, 2 steps) and 7 s (256 k-points, 8 steps) on 4 vCPUs (AMD EPYC).", "PBE single point with band energies, 2 runs (4 atoms, 294 k-points): 3 s (bands at 13 k-points) and 5 s (bands at 158 k-points) on 4 vCPUs (AMD EPYC).", "Together these used 88 vCPU-seconds."]}}